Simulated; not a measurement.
{"formula": "ZrGaSb", "space_group": "Fdd2", "property": "relaxed structure and formation energy", "method": {"name": "r²SCAN", "program": "dft", "known_error": "On compounds other than oxides and halides in our tests, it missed measured formation enthalpies by 0.06 eV per atom and volumes by 1.6% on average. Its competing phases and elements may have used any of our builds. Put on one zero, their energies agreed within 0.13 meV per atom in nine of ten, but about one magnetic run in fifty ended in another state."}, "notes": ["A learned potential took the relaxation's first steps, and DFT finished it. No distortion of lower symmetry was looked for, except any that an order of spins or orbitals brings, so the crystal may be unstable against one.", "The values with spin–orbit coupling rest on a further run, with no atom moved. All the others leave it out.", "The hull is built from a list of measured and predicted phases of these elements, in the same method. Most of those were relaxed by a learned potential and then loosely by DFT, which in a few left the potential's cell as it was.", "In our tests the cohesive energies of 22 transition metals missed by 0.4 eV per atom on average, and a compound carries its elements' errors in proportion.", "The states at the Fermi level are averaged over about 0.1 eV.", "The formation energy is relative to ω-Zr (lower in r²SCAN than its usual form), α-Ga and rhombohedral Sb.", "Our list of phases has no other structure of this formula, so none was compared."], "values": {"formation_energy_eV_per_atom": -0.565, "energy_above_hull_meV_per_atom": 90, "cohesive_energy_eV_per_atom": 4.26, "band_gap_eV": 0.0, "states_at_fermi_level_per_eV_per_atom": 0.31, "unenhanced_sommerfeld_coefficient_mJ_per_K2_per_mol_of_atoms": 0.73, "density_g_per_cm3": 7.62, "volume_Å3_per_atom": 20.54, "magnetic_order": "none", "formation_energy_with_spin_orbit_eV_per_atom": -0.565, "band_gap_with_spin_orbit_eV": 0.0, "states_at_fermi_level_with_spin_orbit_per_eV_per_atom": 0.31, "dimensions_of_bonding": 3, "is_polar": true, "nearest_neighbours_Å": {"Zr–Ga": 2.86, "Ga–Sb": 2.88}, "neighbours": {"Zr": "5 Ga (2 at 2.86, 1 at 3.05 and 2 at 3.19 Å), 5 Sb (2 at 2.89, 2 at 3.13 and 1 at 3.16 Å) and 4 Zr at 3.62 Å", "Ga": "5 Zr (2 at 2.86, 1 at 3.05 and 2 at 3.19 Å) and 5 Sb (2 at 2.88, 1 at 3.12 and 2 at 3.15 Å)", "Sb": "5 Ga (2 at 2.88, 1 at 3.12 and 2 at 3.15 Å) and 5 Zr (2 at 2.89, 2 at 3.13 and 1 at 3.16 Å)"}, "shortest_distances_of_other_pairs_Å": {"Ga–Ga": 3.62, "Sb–Sb": 3.62}, "lowest_mixture_of_other_formulas": [{"formula": "Zr2GaSb3", "space_group": "P-4m2", "share_of_atoms": 0.667, "formation_energy_eV_per_atom": -0.661, "structure_is_by_analogy": true}, {"formula": "ZrGa2", "space_group": "Imma", "share_of_atoms": 0.333, "formation_energy_eV_per_atom": -0.642, "structure_is_from": "our own calculations"}], "energy_above_that_mixture_meV_per_atom": 90}, "structure": {"cell": {"a": 5.493, "b": 9.614, "c": 9.335}, "sites": [["Zr", "8a", 0, 0, 0], ["Ga", "8a", 0, 0, 0.3269], ["Sb", "8a", 0, 0, 0.6613]], "relaxed_in": "r²SCAN", "before_relaxation": {"source": "a calculated one from the Alexandria database", "space_group": "Fdd2", "cell": {"a": 5.511, "b": 9.698, "c": 9.355}, "sites": [["Zr", "8a", 0, 0, 0], ["Ga", "8a", 0, 0, 0.3267], ["Sb", "8a", 0, 0, 0.6618]]}}, "notes_on_the_results": {"notes": ["The ZrGa₂ in the mixture lies 26 meV per atom below a measured form, which is in space group Cmmm (COD 1522709).", "No lower state came from starting with parallel spins."]}, "run_times": {"relaxation_and_ground_state": ["The learned potential PET-MAD, first guess at the structure, which DFT may not use (6 atoms): 15 s on 4 vCPUs (AMD EPYC).", "r²SCAN single point, 5 runs (6 atoms): from 9 s (72 k-points, spin-polarised) to 24 s (9×9×9 k-mesh) on 4 vCPUs (AMD EPYC), summing to 74 s.", "r²SCAN relaxation (6 atoms, 7×7×7 k-mesh, 6 steps): 23 s on 4 vCPUs (AMD EPYC).", "r²SCAN relaxation (6 atoms, 9×9×9 k-mesh, 4 steps): 11 s on 16 vCPUs (AMD EPYC).", "r²SCAN single point with band energies (6 atoms, 360 k-points, bands at 280 k-points): 14 s on 16 vCPUs (AMD EPYC).", "r²SCAN single point with density of states (6 atoms, 162 k-points, 1,296-point k-mesh for the density of states): 28 s on 4 vCPUs (AMD EPYC).", "r²SCAN+SOC single point with density of states (6 atoms, 162 k-points, 1,296-point k-mesh for the density of states): 30 s on 16 vCPUs (AMD EPYC).", "Together these used 24 vCPU-minutes."]}}